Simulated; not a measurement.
{"formula": "FeNi5Pt2", "space_group": "I4/mmm", "property": "orbital make-up of the electronic states", "method": {"name": "r²SCAN, with Löwdin's projections of the states", "program": "our DFT code", "known_error": "In our tests on 61 crystals, our DFT code and VASP agreed within 0.05 eV on a centre and 1 point on a share nine times in ten, but another choice of orbitals often changes a share by 10 to 60% of itself, and typically moves a centre by 0.1 eV, or by 0.3 for an early metal's d and 0.7 for a metal's p."}, "notes": ["Our DFT code projects the states on free atoms' orbitals, made orthogonal by Löwdin's method, and our own script averages over energy, so counts and shares are approximate.", "A shell's centre is the mean energy of the middle 80% of its filled states, over all its element's atoms, and its marks are the means around their 10% and 90% points. Its count includes its share of the bonds, so a formally empty shell has one too.", "Energies are from the Fermi level, and states are counted down to −12 eV. A shell may have gaps between its marks, so its centre is a mean and needn't be a level. Weight in a distant band can pull a mark far out, and the centre too.", "Densities of states are of both spins, and are converged to about 5%, except beside narrow peaks and in dips. Those at the Fermi level are averaged over about 0.1 eV, so beside a steep edge they take in its tail.", "The rest of the states lies in shells that aren't named, such as most elements' outer s, or in no orbital, as between the atoms. Most metals' empty p shells aren't projected on, so their neighbours' counts and shares take in part of that weight.", "These states are calculated without spin–orbit coupling, which would split Pt 5d.", "The remaining notes are on the crystal's structure and ground state.", "r²SCAN puts the magnetic metals Cr, Fe and Co too low in energy beside many of their compounds, so one that has been made can seem unstable, most of all where that element is among its competing phases.", "r²SCAN can give a metal moments that are too large, or that the real one lacks, and can choose the wrong order."], "caution": "The crystal's structure or ground state is in some doubt; see the notes after the results.", "structure": {"cell": {"a": 3.71, "c": 14.017}, "sites": [["Fe", "2a", 0, 0, 0], ["Ni", "2b", 0, 0, 0.5], ["Ni", "8g", 0, 0.5, 0.116], ["Pt", "4e", 0, 0, 0.2535]], "relaxed_in": "r²SCAN", "starting_structure": "a calculated one from the Alexandria database"}, "values": {"filled_shells": {"Fe 3d": {"electrons_per_atom": 6.6, "centre_eV": -3.61, "lower_mark_eV": -5.2, "upper_mark_eV": -1.3}, "Ni 3d": {"electrons_per_atom": 8.8, "centre_eV": -2.2, "lower_mark_eV": -4.2, "upper_mark_eV": -0.8}, "Pt 5d": {"electrons_per_atom": 9.0, "centre_eV": -3.7, "lower_mark_eV": -6.2, "upper_mark_eV": -0.8}}, "states_at_the_fermi_level_per_eV_per_atom": 0.8, "mean_states_per_eV_per_atom_in_ranges_from_the_fermi_level": {"−1.5 to 0 eV": 1.62, "−0.3 to 0 eV": 0.87, "0 to 0.3 eV": 0.73, "0 to 1.5 eV": 0.76}, "shares_at_the_fermi_level_percent": {"Ni 3d": 64, "Pt 5d": 21, "Fe 3d": 3, "the rest": 12}, "states_at_the_fermi_level_per_eV_per_atom_of_its_element": {"Fe 3d": 0.2, "Ni 3d": 0.82, "Pt 5d": 0.67}}, "ground_state": {"method": "r²SCAN", "program": "our DFT code", "energy_above_hull_meV_per_atom": 65, "magnetic_order": "ferromagnetic"}, "notes_on_the_results": {"notes": ["Within 1.5 eV of the Fermi level the density of states, per eV and atom and averaged over about 0.1 eV, is highest (2.46) at −1.40 eV. Within 1.5 eV of the Fermi level it is lowest (0.45) at the upper end of that range.", "The remaining notes are on the crystal's structure and ground state.", "Another structure of this formula, one from Alexandria in space group Pbam, lies 63 meV per atom below the crystal."]}, "run_times": {"this_property": ["Our DFT code, r²SCAN single point with density of states (8 atoms, 10×10×10 k-mesh, 18×18×18 k-mesh for the density of states, spin-polarised): 1.9 min on 16 vCPUs (Intel Xeon)."]}}